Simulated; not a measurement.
{"formula": "BiAsTe3", "space_group": "P2_1/m", "property": "electric field gradients and quadrupole couplings", "method": {"name": "r²SCAN+rVV10", "program": "dft", "known_error": "In our tests on 74 crystals, 83 quadrupole couplings of various elements lay typically 10% from the measured ones, and within 25% four times in five, though small ones can be far off."}, "notes": ["The gradients are for atoms at rest. Vzz is the tensor's principal value of largest size. A coupling is the size of eQVzz/h, for the isotope's tabulated quadrupole moment Q (Stone, IAEA, INDC(NDS)-0833, 2021, and for Bi arXiv:2503.19488). A site's number counts its element's sites in the structure's order. The gradients are calculated with harder PAW data than usual, which can change the gradients at elements other than Bi by about a tenth.", "Spin–orbit coupling is left out, which can move the gradients at and beside Bi and Te. In our tests it moved some heavy elements' by next to nothing, and Bi's in Bi₂Se₃ by over half.", "The remaining notes are on the crystal's structure and ground state.", "The ground state's two gaps alone don't show whether spin–orbit coupling has inverted the bands.", "Without spin–orbit coupling, the gap in r²SCAN+rVV10 of a compound of Pb, Bi or Po can be far wider than the real one, as it is in PbTe and Bi₂Te₃.", "With spin–orbit coupling a gap in r²SCAN+rVV10 is usually too narrow, unless the bands are inverted, so it needn't be nearer the real one than the gap without."], "caution": "Some of these results are doubtful; see the notes after them.", "structure": {"cell": {"a": 7.166, "b": 4.177, "c": 11.136, "beta": 99.86}, "sites": [["Bi", "2e", 0.1469, 0.25, 0.1446], ["As", "2e", 0.2701, 0.25, 0.4955], ["Te", "2e", 0.5454, 0.25, 0.3511], ["Te", "2e", 0.7371, 0.25, 0.0292], ["Te", "2e", 0.9538, 0.25, 0.6544]], "relaxed_in": "r²SCAN+rVV10", "starting_structure": "a calculated one from the Alexandria database"}, "values": {"sites": {"Bi": {"Vzz_1e21_V_per_m2": -2.86, "asymmetry": 0.85, "Vzz_axis": "along b", "isotope": "209Bi", "quadrupole_coupling_size_MHz": 29.2, "highest_NQR_line_MHz": 4.56}, "As": {"Vzz_1e21_V_per_m2": -3.04, "asymmetry": 0.04, "isotope": "75As", "quadrupole_coupling_size_MHz": 22.9, "highest_NQR_line_MHz": 11.4}, "Te1": {"Vzz_1e21_V_per_m2": 9.18, "asymmetry": 0.13}, "Te2": {"Vzz_1e21_V_per_m2": 11.4, "asymmetry": 0.28}, "Te3": {"Vzz_1e21_V_per_m2": -10.8, "asymmetry": 0.23}}}, "ground_state": {"method": "r²SCAN+rVV10", "program": "dft", "energy_above_hull_meV_per_atom": 56, "magnetic_order": "none"}, "notes_on_the_results": {"notes": ["By Löwdin's projections, Bi's p orbital along the axis of Vzz holds 0.88 electrons, and the two across it 0.86 each on average. These counts move charge from anions to cations, so they compare only between sites with like neighbours, and to about 0.03 electron. In our tests an imbalance of under 0.2 electron followed the gradient poorly.", "Where the asymmetry is near 1, Vzz's sign and axis say little."]}, "run_times": {"this_property": ["r²SCAN+rVV10 single point with electric field gradients (10 atoms, 126 k-points, 800 eV cutoff): 19 s on 16 vCPUs (AMD EPYC).", "r²SCAN+rVV10 single point (10 atoms, 126 k-points): 12 s on 16 vCPUs (AMD EPYC).", "Together these used 8.3 vCPU-minutes."]}}